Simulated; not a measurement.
{"formula": "TiPt5As", "space_group": "P4/mmm", "property": "relaxed structure and formation energy", "method": {"name": "r²SCAN", "program": "our DFT code", "known_error": "On alloys and other crystals with few anions or none in our tests, it missed measured formation enthalpies by 0.05 eV per atom and volumes by 1.5% on average. Its competing phases and elements may have used any of our builds. Put on one zero, their energies agreed within 0.13 meV per atom in nine of ten, but about one magnetic run in fifty ended in another state."}, "notes": ["A learned potential took the relaxation's first steps, and DFT finished it. No distortion of lower symmetry was looked for, except any that an order of spins or orbitals brings, so the crystal may be unstable against one.", "The values with spin–orbit coupling rest on a further run, with no atom moved and the spins started along c. All the others leave it out. In our tests on six compounds, our DFT code and VASP differed by 0.01 eV per atom on average in the coupling's effect on the formation energy.", "The hull is built from a list of measured and predicted phases of these elements, in the same method. Most of those were relaxed by a learned potential and then loosely by DFT, which in a few left the potential's cell as it was.", "In our tests the cohesive energies of 22 transition metals missed by 0.4 eV per atom on average, and a compound carries its elements' errors in proportion.", "The states at the Fermi level are averaged over about 0.1 eV.", "A label such as Pt1 counts that element's sites, in the structure's order.", "The formation energy is relative to ω-Ti (lower in r²SCAN than its usual form), fcc Pt and black As (not its usual form).", "Our list of phases has no other structure of this formula, so none was compared."], "caution": "Some of these results are doubtful; see the notes after them.", "values": {"formation_energy_eV_per_atom": -0.636, "energy_above_hull_meV_per_atom": 48, "cohesive_energy_eV_per_atom": 5.77, "band_gap_eV": 0.0, "states_at_fermi_level_per_eV_per_atom": 0.67, "unenhanced_sommerfeld_coefficient_mJ_per_K2_per_mol_of_atoms": 1.59, "density_g_per_cm3": 16.33, "volume_Å3_per_atom": 15.95, "magnetic_order": "antiferromagnetic", "kind_of_order_is_decided_in_this_method": false, "net_moment_μB_per_formula_unit": 0.0, "formation_energy_with_spin_orbit_eV_per_atom": -0.601, "band_gap_with_spin_orbit_eV": 0.0, "states_at_fermi_level_with_spin_orbit_per_eV_per_atom": 0.73, "dimensions_of_bonding": 3, "is_polar": false, "nearest_neighbours_Å": {"Pt–As": 2.57, "Pt–Pt": 2.76, "Ti–Pt": 2.76}, "neighbours": {"Ti": "12 Pt (8 at 2.76 and 4 at 2.79 Å) [cuboctahedron]", "Pt1": "8 Pt at 2.76 Å and 4 Ti at 2.79 Å [cuboctahedron]", "Pt2": "2 As at 2.57 Å, 2 Ti at 2.76 Å and 7 Pt (2 at 2.76, 4 at 2.79 and 1 at 3.29 Å)", "As": "8 Pt at 2.57 Å [AsPt₈ cube]"}, "shortest_distances_of_other_pairs_Å": {"Ti–Ti": 3.95}, "lowest_mixture_of_other_formulas": [{"formula": "TiPt5", "space_group": "Cmmm", "share_of_atoms": 0.643, "formation_energy_eV_per_atom": -0.663, "structure_is_from": "Alexandria"}, {"formula": "PtAs2", "space_group": "Pa-3", "share_of_atoms": 0.214, "formation_energy_eV_per_atom": -0.592, "structure_is_from": "the Materials Project"}, {"formula": "TiPt3", "space_group": "P6_3/mmc", "share_of_atoms": 0.143, "formation_energy_eV_per_atom": -0.919, "structure_is_from": "the Materials Project"}], "energy_above_that_mixture_meV_per_atom": 48}, "structure": {"cell": {"a": 3.95, "c": 7.156}, "sites": [["Ti", "1a", 0, 0, 0], ["Pt", "1c", 0.5, 0.5, 0], ["Pt", "4i", 0, 0.5, 0.2704], ["As", "1d", 0.5, 0.5, 0.5]], "relaxed_in": "r²SCAN", "before_relaxation": {"source": "a calculated one from the Alexandria database", "space_group": "P4/mmm", "cell": {"a": 3.983, "c": 7.216}, "sites": [["Ti", "1a", 0, 0, 0], ["Pt", "1c", 0.5, 0.5, 0], ["Pt", "4i", 0, 0.5, 0.2692], ["As", "1d", 0.5, 0.5, 0.5]]}}, "notes_on_the_results": {"notes": ["The magnetic order is undecided, since the lowest states are too close to rank with confidence. Only some starts reach its moments, and DFT often gives such a metal moments that the real one lacks, so this one's may not be real.", "Spin–orbit coupling takes its largest spin moment from 0.16 to 0.03 μB."]}, "run_times": {"relaxation_and_ground_state": ["The learned potential PET-MAD, first guess at the structure, which DFT may not use (7 atoms): 9 s on 4 vCPUs (AMD EPYC).", "Our DFT code, r²SCAN single point, 14 runs: from 7 s (7 atoms, 300 k-points, light settings) to 31 s (14 atoms, 150 k-points, spin-polarised, light settings) on 4 vCPUs (AMD EPYC), summing to 3.6 min.", "Our DFT code, r²SCAN single point, 2 runs (14 atoms, spin-polarised): 14 s (192 k-points, light settings) and 18 s (400 k-points) on 16 vCPUs (AMD EPYC).", "Our DFT code, r²SCAN relaxation (7 atoms, 384 k-points, 5 steps): 17 s on 4 vCPUs (AMD EPYC).", "Our DFT code, r²SCAN single point with band energies (14 atoms, 400 k-points, bands at 111 k-points, spin-polarised): 34 s on 16 vCPUs (AMD EPYC).", "Our DFT code, r²SCAN single point with density of states (14 atoms, 147 k-points, 1,176-point k-mesh for the density of states, spin-polarised): 22 s on 16 vCPUs (AMD EPYC).", "Our DFT code, r²SCAN+SOC single point with density of states, 2 runs (14 atoms, 147 k-points, 1,176-point k-mesh for the density of states): 67 to 72 s each on 16 vCPUs (AMD EPYC).", "Our DFT code, r²SCAN+SOC single point with density of states (14 atoms, 147 k-points, 1,176-point k-mesh for the density of states): 12 min on 16 vCPUs (AMD EPYC).", "Together these used 4.6 vCPU-hours."]}}